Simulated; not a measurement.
{"subject": "Segregation of P to the coincidence interface of Ir(111) with N-terminated TiN(111)", "series": ["Guests at the coincidence interface of Ir(111) with N-terminated TiN(111), in which the guest changes", "P at the interfaces of Ir (fcc), in which the other material or the faces that meet changes"], "method": "Plane-wave PAW r²SCAN, at a cutoff of 570 eV, with no spin–orbit coupling, zero-point energy or entropy. The periodic cell has 184 sites and one guest for every 1.02 nm² of the interface, 10.9 Å from its images. Its size is fixed, and its second interface, whose atoms are held, is 12.8 Å away across the Ir. The learned potential PET-MAD proposed forms at the interface from 106 starts. r²SCAN relaxed 11 of those forms, mostly the likeliest to be lowest. The perfect crystal, in a cell of 108 sites, was searched likewise. The starts had the guest both on sites and in holes, and an atom that it replaces goes to the perfect crystal. A guest beside a vacancy wasn't tried, and a large one may lie lower there. Nor was it tried on the sites of the TiN or inside that, where it may lie lower. Relaxations ran to 0.015 eV/Å, looser than the program's default, on 4 k-points with a Gaussian smearing of 0.25 eV. Each energy is a single point on 25 k-points, at a smearing of 0.15 eV, with a search for lower electronic states, extrapolated to no smearing. In those the program solves a few k-points and interpolates to the rest, which isn't its default, and the search's trials take a coarser mesh. The other cells' meshes are about as dense. The other methods are such single points on r²SCAN's lowest structures, scaled to their own volume of Ir: PBEsol (480 eV, lengths × 0.9959) and RPBE (480 eV, lengths × 1.011). Neighbours are an element's atoms up to 1.25 times as far as its nearest. A segregation energy is a form's energy less that of the guest's lowest form in the perfect crystal, so a negative one means that the interface binds it. Whether the guest would dissolve or precipitate isn't tested.", "known_errors": "In our tests on 6 cases at interfaces, twice the area moved the lowest segregation energy by 0.04 eV on average (8% of the mean size, and at most 0.11 eV), and the change in the work of separation by 0.07 eV on average (8% of the mean size, and at most 0.18 eV). Harder searches on other potentials found a form over 0.05 eV lower, in the bulk or at the interface, in none of 20 random cases, and on the faces in 4 of 20. None of those tests had a compound wire or SiO2. ", "lab_check": "Too few measurements could be compared to pass or fail our segregation energies at interfaces. Against the only one, a loosely measured enthalpy at Al's interface with Al₂O₃, r²SCAN bound the guest too weakly, by 57% of the measured size.", "clean_interface": {"method": "r²SCAN", "surface_cells_of_wire_and_partner": [16, 13], "angle_between_their_shortest_lattice_vectors_deg": 13.9, "wire_strain_percent": 0, "partner_principal_strains_percent": [0.8, 0.8], "wire_thickness_A": 12.8, "partner_thickness_A": 8.9, "wire_atoms_in_a_full_layer": 16, "wire_atoms_added_at_the_interface": -3, "wires_outer_layers": [{"atoms": 13, "spacing_from_the_partners_first_layer_A": 1.87}], "pairs_across_the_interface": {"Ir-N": {"shortest_A": 1.98, "within_2.54_A": {"pairs_per_nm2": 12.7, "mean_A": 2.0}}, "Ir-Ti": {"shortest_A": 2.95, "within_3.61_A": {"pairs_per_nm2": 29.3, "mean_A": 3.27}}}, "work_of_separation_J_m2": 2.52, "parted_face": "The faces keep the interface's own arrangement or number of atoms, so they aren't both perfect.", "work_of_adhesion_against_a_perfect_face_J_m2": 1.86, "work_of_parting_one_layer_within_the_wire_J_m2": 4.74, "found_by": "learned potentials' searches over translations and the number of the wire's atoms, with the lowest forms relaxed in r²SCAN. The orientation and termination were chosen, and the interface was kept sharp."}, "in_the_perfect_crystal": [{"form": "in place of Ir", "r²SCAN": {"site_without_the_guest": {"neighbours": "12 Ir at a mean 2.72 Å", "Voronoi_volume_A3": 14.2}, "guest_off_that_site_A": 0.43, "guest_to_neighbours_A": {"Ir": [2.42, 2.43, 2.44, 2.45, 2.72, 2.74, 2.75, 2.76]}, "guest_Voronoi_volume_A3": 14.0, "largest_move_of_the_host_A": 0.03, "guest_Bader_charge_e": 0.17}}, {"form": "interstitial", "r²SCAN": {"nearest_site_of_the_clean_cell_A": 1.92, "guest_to_neighbours_A": {"Ir": [2.18, 2.18, 2.18, 2.18, 2.18, 2.18]}, "guest_Voronoi_volume_A3": 10.3, "largest_move_of_the_host_A": 0.26, "guest_Bader_charge_e": 0.82, "above_the_lowest_eV": 1.87}}], "at_the_interface": [{"form": "in place of Ir, 0.8 Å from the plane", "such_places_per_nm2": 0.98, "r²SCAN": {"site_without_the_guest": {"neighbours": "1 N at a mean 1.98 Å and 7 Ir at a mean 2.71 Å", "Voronoi_volume_A3": 15.8}, "guest_off_that_site_A": 0.89, "guest_to_neighbours_A": {"N": [1.66], "Ir": [2.22, 2.29, 2.3]}, "guest_Voronoi_volume_A3": 14.5, "largest_move_of_the_host_A": 0.31, "guest_Bader_charge_e": 1.19, "segregation_energy_eV": -2.63}}, {"form": "interstitial, 1.4 Å from the plane", "such_places_per_nm2": 0.98, "r²SCAN": {"nearest_site_of_the_clean_cell_A": 2.32, "guest_to_neighbours_A": {"Ir": [2.32, 2.35, 2.36, 2.4, 2.4, 2.44], "N": [2.93, 2.93, 2.97]}, "guest_Voronoi_volume_A3": 12.7, "largest_move_of_the_host_A": 0.2, "guest_Bader_charge_e": 0.3, "segregation_energy_eV": -2.58}}, {"form": "interstitial, 1.4 Å from the plane", "such_places_per_nm2": 0.98, "r²SCAN": {"nearest_site_of_the_clean_cell_A": 2.26, "guest_to_neighbours_A": {"Ir": [2.36, 2.37, 2.41, 2.41, 2.42, 2.47], "N": [2.83, 2.94, 3.11]}, "guest_Voronoi_volume_A3": 13.7, "largest_move_of_the_host_A": 0.2, "guest_Bader_charge_e": 0.25, "segregation_energy_eV": -2.51}}, {"form": "in place of Ir, 0.8 Å from the plane", "such_places_per_nm2": 0.98, "r²SCAN": {"site_without_the_guest": {"neighbours": "1 N at a mean 2.04 Å and 6 Ir at a mean 2.70 Å", "Voronoi_volume_A3": 15.8}, "guest_off_that_site_A": 1.01, "guest_to_neighbours_A": {"N": [1.64], "Ir": [2.2, 2.26]}, "guest_Voronoi_volume_A3": 16.1, "largest_move_of_the_host_A": 0.24, "guest_Bader_charge_e": 1.18, "segregation_energy_eV": -2.42}}, {"form": "in place of Ir, 0.8 Å from the plane", "such_places_per_nm2": 0.98, "r²SCAN": {"site_without_the_guest": {"neighbours": "1 N at a mean 2.02 Å and 7 Ir at a mean 2.71 Å", "Voronoi_volume_A3": 14.9}, "guest_off_that_site_A": 0.68, "guest_to_neighbours_A": {"N": [1.69], "Ir": [2.25, 2.29, 2.33]}, "guest_Voronoi_volume_A3": 13.5, "largest_move_of_the_host_A": 1.12, "guest_Bader_charge_e": 1.1, "segregation_energy_eV": -2.37}}, {"form": "in place of Ir, 0.7 Å from the plane", "such_places_per_nm2": 0.98, "r²SCAN": {"site_without_the_guest": {"neighbours": "1 N at a mean 2.00 Å and 8 Ir at a mean 2.73 Å", "Voronoi_volume_A3": 14.3}, "guest_off_that_site_A": 1.07, "guest_to_neighbours_A": {"N": [1.66], "Ir": [2.21, 2.29, 2.29]}, "guest_Voronoi_volume_A3": 13.3, "largest_move_of_the_host_A": 0.45, "guest_Bader_charge_e": 1.21, "segregation_energy_eV": -2.34}}, {"form": "off its site, 1.9 Å from the plane, with one Ir site (the roomiest) left empty 1.6 Å away", "such_places_per_nm2": 0.98, "r²SCAN": {"site_without_the_guest": {"neighbours": "10 Ir at a mean 2.68 Å", "Voronoi_volume_A3": 15.8}, "guest_off_that_site_A": 1.57, "guest_to_neighbours_A": {"Ir": [2.16, 2.28, 2.29, 2.3], "N": [2.96, 3.43]}, "guest_Voronoi_volume_A3": 17.1, "largest_move_of_the_host_A": 0.28, "guest_Bader_charge_e": 0.41, "segregation_energy_eV": -2.33}}, {"form": "in place of Ir, 0.6 Å from the plane (the tightest site)", "such_places_per_nm2": 0.98, "r²SCAN": {"site_without_the_guest": {"neighbours": "1 N at a mean 1.98 Å and 9 Ir at a mean 2.73 Å", "Voronoi_volume_A3": 13.6}, "guest_off_that_site_A": 0.65, "guest_to_neighbours_A": {"N": [1.67], "Ir": [2.31, 2.45, 2.47, 2.64]}, "guest_Voronoi_volume_A3": 13.2, "largest_move_of_the_host_A": 0.16, "guest_Bader_charge_e": 0.94, "segregation_energy_eV": -1.38}}], "lowest_form": {"segregation_energy_eV": {"r²SCAN": -2.63, "RPBE": -2.44}, "agreement": "The methods agree on the sign. In r²SCAN and RPBE the interface binds the guest. They span 0.19 eV, or 7% of the largest."}, "cohesion": {"method": "The cell is parted between its two materials by 13 Å of vacuum, with a dipole correction, and relaxed. The change in the work of separation is the guest's energy on the faces less that in its lowest form at the interface (Rice and Wang's measure), so a positive one strengthens it and a negative one embrittles it. This is ideal brittle parting, with no plasticity, and it matters only as far as the guest gathers there. r²SCAN relaxed 12 forms on the faces, all but one from the potential. Some places that would also draw an added Ir atom out of the perfect crystal aren't counted for an added guest. The two materials stay joined at the cell's second interface.", "lab_check": "This sort missed its lab check, of the sign of a guest's effect on adhesion. With the guest in the lowest form that counted on either face, r²SCAN (in some cases r²SCAN+rVV10) had the right sign in 12 of 13 cases where it lowers a measured adhesion, and in 6 of 11 where it raises one (3 of 11 before we found values on oxides' faces unsound, and stopped counting them). With the guest kept on the wire's face those were 9 of 13 and 9 of 11. Most of the measurements are loose, and a bare face can be far more reactive than a real one.", "with_the_guest_on_the_face_of_the_wire": {"form": "added, 1.7 Å beyond the outermost plane of the face of Ir", "r²SCAN": {"guest_to_neighbours_A": {"Ir": [2.28, 2.28, 2.31]}, "largest_move_of_the_host_A": 0.13, "guest_Bader_charge_e": 0.19, "change_in_work_function_eV": -0.02, "segregation_energy_eV": -3.56}, "change_in_work_of_separation_eV_per_guest": {"r²SCAN": -0.92, "RPBE": -0.85}, "at_this_coverage": {"r²SCAN": {"J_m2": -0.14, "percent_of_the_clean_work": -5.7}}, "agreement": "The methods agree on the sign. In r²SCAN and RPBE it lowers the work of separation of the interface. They span 0.07 eV, or 8% of the largest."}, "with_the_guest_on_the_face_of_the_other_material": {"form": "added, 0.9 Å beyond the outermost plane of the face of TiN", "r²SCAN": {"guest_to_neighbours_A": {"N": [1.75, 1.75, 1.75]}, "largest_move_of_the_host_A": 0.28, "guest_Bader_charge_e": 2.19, "change_in_work_function_eV": -0.67, "segregation_energy_eV": -2.67}, "change_in_work_of_separation_eV_per_guest": {"r²SCAN": -0.04, "RPBE": -0.04}, "at_this_coverage": {"r²SCAN": {"J_m2": -0.01, "percent_of_the_clean_work": -0.2}}, "agreement": "In r²SCAN and RPBE the value is within 0.05 eV of zero."}}, "structure": {"about": "The lowest form at the interface, relaxed in r²SCAN, in Å, from the guest outwards. The interface is normal to z.", "cell": [[10.875, 0.0, 0.0], [-5.437, 9.418, 0.0], [0.025, 1.084, 21.751]], "atoms": "P 0.00 0.00 0.00; N -0.54 0.05 1.57; Ir 1.16 -1.88 -0.17; Ir -0.68 -0.61 -2.10; Ir 2.13 0.86 -0.17; Ir 0.72 1.69 -2.37; N 2.38 0.71 1.81; Ti -0.08 -1.75 2.57; Ti 0.75 1.23 2.78; Ir 2.11 -0.68 -2.36; Ir 0.61 3.18 -0.20; N 1.60 -2.26 1.73; N 0.37 2.85 1.75; Ti -2.25 0.48 2.56; Ir -2.03 1.69 -2.36; N -1.28 -2.97 1.63; N -2.54 2.15 1.56; Ir -2.15 3.06 -0.20; Ir -0.83 -3.68 -0.20; N -3.45 -0.75 1.55; Ir 0.66 -3.05 -2.38; Ti 2.82 -1.01 2.66; Ir 3.77 -1.43 -0.16; Ir -3.33 -0.62 -2.37; N 1.15 -0.52 3.99; Ir -2.07 -2.97 -2.33; N -0.93 1.65 3.96; Ti -1.33 3.36 2.59; N -1.75 -1.24 3.90; Ir 3.44 1.72 -2.35; Ir -4.40 -1.20 -0.18; Ti -2.96 -2.45 2.49; Ir 0.72 0.12 -4.54; Ir -0.70 4.03 -2.34; Ir 3.36 3.33 -0.19; Ti 3.68 1.86 2.67; Ir -1.98 0.13 -4.54; N 4.47 -1.50 1.71; N 2.00 2.39 4.03; Ir -0.66 -2.21 -4.55; Ir 2.02 4.07 -2.34; Ir 3.41 -3.00 -2.34; Ti 1.64 4.05 2.68; N 3.29 3.55 1.78; Ti 2.03 -3.92 2.71; Ti -0.51 -0.05 5.17; Ir -0.64 2.47 -4.57; N 0.33 -3.42 3.95; Ir 4.87 -0.58 -2.34; Ir 2.06 -2.23 -4.55; Ir -4.70 1.76 -2.35; N -3.84 0.93 3.91; Ir 2.07 2.48 -4.56; Ti -4.25 2.60 2.58; Ir 3.45 0.13 -4.56; N 4.09 0.21 4.00; Ti -5.11 -0.32 2.58; Ti 2.41 0.70 5.22; Ir -3.37 4.08 -2.36; N 3.26 -2.68 3.98; Ti 1.55 -2.21 5.17; Ir -4.72 3.53 -0.19; N 3.68 -4.34 1.64; Ti 0.30 2.89 5.20; N -5.55 1.38 1.72; Ir 4.48 -3.97 -0.16; Ir -5.95 1.06 -0.20; N -0.09 4.55 3.98; Ti -1.34 -2.96 5.13; Ir -3.37 -2.21 -4.56; Ti -2.57 2.17 5.15; Ti -3.41 -0.76 5.10; Ir -3.36 2.49 -4.57; N -3.00 3.82 3.95; N -2.59 -4.14 3.97; Ti 4.95 -3.21 2.65; Ir 0.70 -4.58 -4.58; N -4.64 4.29 1.65; N 0.74 1.18 6.40; Ir -4.71 0.14 -4.58; N -0.09 -1.73 6.36; N -2.18 0.44 6.34; Ir -2.03 -4.56 -4.56; Ir -0.63 0.91 -6.78; Ir 4.79 -2.22 -4.55; Ir 0.71 -1.45 -6.78; Ti 4.48 -1.47 5.15; N 2.84 -0.99 6.37; Ti 3.27 3.56 5.20; Ir 2.08 0.90 -6.76; Ir 6.10 -2.97 -2.32; Ir -2.00 -1.44 -6.77; Ir 3.42 -4.58 -4.57; N -1.37 3.36 6.38; N -3.02 -2.45 6.31; Ir 0.72 3.26 -6.77; N 6.19 -1.96 3.94; N 3.70 1.92 6.37; Ir -3.35 0.92 -6.78; Ti -5.46 1.43 5.14; Ti 3.65 -4.36 5.17; N 1.58 4.08 6.36; Ir -6.12 4.09 -2.35; N 1.99 -3.89 6.38; Ir 3.42 -1.45 -6.79; N -5.92 3.10 3.98; N 6.65 -3.70 1.74; Ir -1.99 3.27 -6.81; Ir -0.65 -3.79 -6.80; Ti 1.23 -0.48 7.75; Ti -0.94 1.59 7.75; Ti -1.74 -1.32 7.66; Ir -6.08 2.49 -4.57; Ir 2.07 -3.81 -6.80; N -4.27 2.64 6.37; N -5.09 -0.26 6.31; Ir 7.26 -3.78 -0.16; Ti -4.68 4.31 5.17; Ti -6.29 4.77 2.66; Ti 1.93 2.45 7.77; Ir -4.73 -1.44 -6.78; Ti 0.35 -3.42 7.67; Ir -3.38 -3.79 -6.78; N 4.92 -3.16 6.32; Ti -3.81 0.91 7.68; N -0.51 -0.14 8.64; Ti 4.15 0.31 7.69; Ti 3.26 -2.62 7.70; Ir -4.71 3.26 -6.79; Ir 6.14 -4.57 -4.56; Ti -0.19 4.59 7.69; Ir -0.68 -0.63 -8.97; N 2.51 0.77 8.65; N 1.60 -2.16 8.69; Ti -3.04 3.82 7.68; Ir 4.79 -3.79 -6.79; Ti 6.62 -3.64 5.14; N 0.21 2.93 8.65; Ti -2.66 -4.14 7.70; Ir -6.08 0.91 -6.79; Ir 0.77 1.71 -8.97; N -1.38 -3.00 8.62; Ir 2.07 -0.71 -8.97; N -3.41 -0.81 8.56; N -2.59 2.11 8.68; Ir -1.99 1.72 -9.02; Ir 0.68 -3.04 -9.02; Ir -3.38 -0.65 -9.01; Ir -2.02 -2.99 -9.01; Ir 3.46 1.67 -9.00; N 4.56 -1.41 8.57; Ir -0.59 4.04 -9.01; N 3.21 3.61 8.68; Ti 6.18 -1.94 7.64; Ir 2.11 4.06 -9.01; Ir 3.43 -3.05 -9.01; N -6.35 4.80 6.37; N -1.83 5.12 8.63; Ti -5.95 3.15 7.68; Ir 4.78 -0.69 -9.01; Ir -4.72 1.67 -8.98; N -5.44 1.45 8.63; Ir -3.35 4.04 -8.99; Ir -7.44 3.27 -6.76; Ir -0.67 -0.99 10.54; Ir 2.03 -1.27 10.52; Ir 0.75 1.20 10.70; Ir -2.03 1.33 10.52; N -4.70 4.33 8.85; Ir 3.35 1.07 10.54; Ir -3.36 -1.09 10.55; Ir -0.44 3.52 10.54; Ir 0.74 -3.53 10.58; Ir -1.90 -3.41 10.54; Ir 2.26 3.55 10.52; Ir 6.16 -3.01 -9.02; N 6.52 -3.62 8.57; Ir -6.08 4.06 -8.98; Ir 4.78 -1.22 10.55; Ir -4.81 1.21 10.54; Ir -3.34 3.57 10.59; Ir 3.52 -3.62 10.54; Ir -6.02 3.56 10.59; Ir 6.26 -3.52 10.55"}, "notes_on_the_results": {"doubts": ["In PBEsol, at the interface, there's no value. Another form or spin state lies over 0.05 eV below r²SCAN's lowest there, in that method."]}, "run_times": ["relaxations with the learned potential PET-MAD, which propose the guest's sites, 3 runs (108 to 184 atoms): 138 to 603 s each on 16 vCPUs (AMD EPYC, Intel Xeon).", "r²SCAN relaxation, 3 runs (108 to 109 atoms): 135 to 470 s each on 8 vCPUs (AMD EPYC).", "r²SCAN single point, with a search for lower electronic states, in the DFT code, 2 runs (108 to 184 atoms): 302 to 1,855 s each on 16 vCPUs (AMD EPYC).", "r²SCAN single point, with a search for lower electronic states, in the DFT code, 13 runs (108 to 185 atoms): 38 to 103 s each on one H200.", "PBEsol stresses of the perfect crystal, for its lattice, in the DFT code (1 atoms): 5 s on 16 vCPUs (AMD EPYC).", "PBEsol single point, with a search for lower electronic states, in the DFT code, 7 runs (108 to 185 atoms): 21 to 62 s each on one H200.", "RPBE stresses of the perfect crystal, for its lattice, in the DFT code (1 atoms): 5 s on 16 vCPUs (AMD EPYC).", "RPBE single point, with a search for lower electronic states, in the DFT code, 7 runs (108 to 185 atoms): 22 to 44 s each on one H200.", "r²SCAN relaxation, 3 runs (184 atoms): 456 to 675 s each on 16 vCPUs (AMD EPYC).", "r²SCAN relaxation, 24 runs (184 to 185 atoms): 15 to 35 s each on one H200.", "r²SCAN relaxation, 2 runs (184 to 185 atoms): 25 to 27 s each on one H100.", "r²SCAN single point, with a search for lower electronic states, in the DFT code (185 atoms): 105 s on one H100.", "PBEsol single point, with a search for lower electronic states, in the DFT code (185 atoms): 49 s on one H100.", "RPBE single point, with a search for lower electronic states, in the DFT code (185 atoms): 55 s on one H100."]}